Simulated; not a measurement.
{"formula": "NaAuCl6", "space_group": "C2/m", "property": "orbital make-up of the electronic states", "method": {"name": "r²SCAN+rVV10, with Löwdin's projections of the states", "program": "our DFT code", "known_error": "In our tests on 61 crystals, our DFT code and VASP agreed within 0.05 eV on a centre and 1 point on a share nine times in ten, but another choice of orbitals often changes a share by 10 to 60% of itself, and typically moves a centre by 0.1 eV, or by 0.3 for an early metal's d and 0.7 for a metal's p."}, "notes": ["Our DFT code projects the states on free atoms' orbitals, made orthogonal by Löwdin's method, and our own script averages over energy, so counts and shares are approximate.", "A shell's centre is the mean energy of the middle 80% of its filled states, over all its element's atoms, and its marks are the means around their 10% and 90% points. Its count includes its share of the bonds, so a formally empty shell has one too.", "Energies are from the valence-band top, and states are counted down to −12 eV, or −17 for Cl 3p. A shell may have gaps between its marks, so its centre is a mean and needn't be a level. Weight in a distant band can pull a mark far out, and the centre too.", "The shares of the highest filled and the lowest empty state are means over any states that are degenerate with them. Those within 0.3 eV can differ, since a flatter band nearby can outweigh that state.", "The rest of the states lies in shells that aren't named, such as most elements' outer s, or in no orbital, as between the atoms. Most metals' empty p shells aren't projected on, so their neighbours' counts and shares take in part of that weight.", "These states are calculated without spin–orbit coupling, which would split Au 5d.", "The remaining notes are on the crystal's structure and ground state.", "In our tests on compounds of Rh, Ir, Pd, Pt or Au with oxygen or a halogen, the gap in r²SCAN+rVV10 was typically 30 to 50% narrower than HSE06's, which may itself be too wide."], "values": {"filled_shells": {"Au 5d": {"electrons_per_atom": 9.0, "centre_eV": -3.6, "lower_mark_eV": -5.3, "upper_mark_eV": -0.9}, "Cl 3p": {"electrons_per_atom": 5.3, "centre_eV": -2.05, "lower_mark_eV": -5.1, "upper_mark_eV": -0.4}}, "shares_within_0.3_eV_of_the_valence_band_top_percent": {"Cl 3p": 84, "Au 5d": 15, "the rest": 1}, "shares_within_0.3_eV_of_the_conduction_band_bottom_percent": {"Cl 3p": 72, "Au 5d": 22, "the rest": 6}, "shares_of_the_highest_filled_state_percent": {"Cl 3p": 85, "Au 5d": 14}, "shares_of_the_lowest_empty_state_percent": {"Cl 3p": 63, "Au 5d": 32, "the rest": 5}}, "structure": {"cell": {"a": 6.671, "b": 9.9, "c": 7.446, "beta": 111.08}, "sites": [["Na", "2a", 0, 0, 0], ["Au", "2c", 0, 0, 0.5], ["Cl", "4i", 0.4669, 0, 0.1205], ["Cl", "8j", 0.0373, 0.1651, 0.2969]], "relaxed_in": "r²SCAN+rVV10", "starting_structure": "a calculated one from the Alexandria database"}, "ground_state": {"method": "r²SCAN+rVV10", "program": "our DFT code", "energy_above_hull_meV_per_atom": 68, "magnetic_order": "none"}, "run_times": {"this_property": ["Our DFT code, r²SCAN+rVV10 single point with density of states (8 atoms, 100 k-points, 968-point k-mesh for the density of states): 18 s on 16 vCPUs (AMD EPYC)."]}}